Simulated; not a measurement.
{"material": "amorphous La₀.₈Zr₀.₂O₁.₆ on monolayer MoTe₂", "family": "amorphous insulators on monolayer channels", "design": {"channel": "MoTe2", "host": "La", "guest": "Zr", "share": 0.2, "nitrogen": 0}, "what": "one periodic stack of amorphous La₀.₈Zr₀.₂O₁.₆ and monolayer MoTe₂, with two interfaces", "formula": "La40Mo12Zr10H8O84Te24", "method": "A stack is periodic, with one perfect trigonal prismatic sheet of 12 formula units between the two faces of a film of the insulator. The film was melted and quenched alone by the learned potential PET-MAD, with every mass set to 25 u, and four hydrogens on each face, which extra anions balance (two H₂O in an oxide). Restraints kept it within 21 Å, the anions apart, and each hydrogen on an anion near its face. That potential, with D3's dispersion, laid the sheet on the film and set the stack's height. Then r²SCAN+rVV10 relaxed its atoms for up to about eight steps at Γ, and r²SCAN at one other k-point lined up the sheet and the film's middle by the potentials at their atoms. The insulator's edges are medians over 6 cells of the glass alone, which PET-MAD quenched and r²SCAN relaxed. They are from PBE0 with 1/ε∞ of exact exchange, in one snapshot of PET-MAD's zero-point and 300 K vibrations. The sheet is cut from the 2H crystal, as r²SCAN+rVV10 relaxes that. Its edges are the free sheet's in HSE06, each moved as spin–orbit coupling moves r²SCAN's. The code is our DFT code, but for the crystal, the spin–orbit shifts and the glass's ε∞, which are VASP's.", "check_against_measurements": {"summary": "This method failed its check, against 20 barriers for holes by photoemission on MoS₂ and WS₂ of one or more layers. A change of insulator was 1.31 eV off (root mean square), where 0.5 was allowed and predicting no change gives 1.28. The values were 1.0 eV off, and the worst, one each of TiO₂ and ZnO, 2.5 eV. Three changes of channel on silica were 0.95 eV off, against 0.57. Six conduction edges by internal photoemission were from 0.4 eV too low to 1.4 eV too high. These figures are from before hydrogen was tethered to the anions in the melt. The channel's gap, which the barrier for electrons subtracts, is unchecked, as are the density, the permittivity and the bonds.", "properties": {}}, "caveats": ["The barriers rest on the dipoles of the film's faces, which the potential and the assumed amount of hydrogen set, and the standard errors leave that out. The potential feels no long-range field, and nothing keeps a film unpolarised. So a stack's barriers are for the film's middle, between faces whose own can differ by 2 eV. An insulator that is grown on a sheet may meet it quite differently, and its screening of the sheet's gap isn't included.", "A stack has a gap if r²SCAN gives it over 0.3 eV at its one k-point. The others are averaged in, and the mean is unsound if they are the majority.", "By our own rule, a cell is partly crystallised if its cations' strongest Bragg peak is over half a perfect crystal's. Glassy ones have 0.15 to 0.4 of it, and some lie between.", "The hybrid's gaps of these glasses can miss those of real films by about 2 eV either way. Silica's is 9.9 eV against a measured 8.9 (Afanas'ev and Stesmans, 2000).", "The quick quench leaves defects in some films, such as molecules of water, or silicon with under four anions."], "this_stack": {"electron_barrier_ev": 3.351, "hole_barrier_ev": 0.75, "r2scan_gap_at_one_k_point_ev": 1.101}, "mean_of_all_stacks": {"electron_barrier_ev": 3.114, "hole_barrier_ev": 0.988, "percent_with_a_gap": 100.0}, "partly_crystallised": false, "strongest_bragg_peak_of_the_cations": 0.379, "closest_pair_across_without_hydrogen": {"atoms": "Te–O", "angstrom": 2.94}, "hydrogens_on_no_anion": 0, "oxygens_with_two_or_more_hydrogens": 0, "quench_ps": 15.6, "structure_from_learned_potential": {"lattice_angstrom": [[12.271, 0.0, 0.0], [-6.135, 10.627, 0.0], [0.0, 0.0, 25.007]], "sites_fractional": [["Mo", 0.1797, 0.6699, 0.068], ["Te", 0.8445, 0.3337, 0.994], ["Te", 0.8453, 0.3354, 0.1345], ["Mo", 0.3497, 0.0028, 0.0695], ["Te", 0.0164, 0.6718, 0.9954], ["Te", 0.0126, 0.6673, 0.1397], ["Mo", 0.1838, 0.1707, 0.0672], ["Te", 0.8486, 0.8343, 0.9958], ["Te", 0.8473, 0.8359, 0.1388], ["Mo", 0.3549, 0.5023, 0.0678], ["Te", 0.0163, 0.1677, 0.9939], ["Te", 0.0158, 0.1685, 0.1378], ["Mo", 0.5196, 0.8344, 0.0684], ["Te", 0.1878, 0.5038, 0.9975], ["Te", 0.1807, 0.4999, 0.1351], ["Mo", 0.5154, 0.335, 0.0676], ["Te", 0.1844, 0.0017, 0.9975], ["Te", 0.1817, 0.0036, 0.1404], ["Mo", 0.6814, 0.6677, 0.0673], ["Te", 0.3504, 0.3355, 0.9949], ["Te", 0.3497, 0.3349, 0.1401], ["Mo", 0.8489, 0.0031, 0.0667], ["Te", 0.5169, 0.6684, 0.9952], ["Te", 0.5182, 0.6685, 0.1404], ["Mo", 0.678, 0.1648, 0.0663], ["Te", 0.3509, 0.8345, 0.9993], ["Te", 0.3504, 0.8335, 0.1401], ["Mo", 0.8483, 0.505, 0.0657], ["Te", 0.5125, 0.1676, 0.9957], ["Te", 0.5169, 0.1697, 0.1405], ["Mo", 0.0157, 0.8358, 0.0683], ["Te", 0.68, 0.5016, 0.9945], ["Te", 0.6827, 0.5021, 0.1388], ["Mo", 0.0127, 0.3322, 0.0652], ["Te", 0.6815, 1.0, 0.9943], ["Te", 0.6843, 0.004, 0.1396], ["O", 0.2159, 0.0046, 0.7791], ["O", 0.3267, 0.0525, 0.3483], ["O", 0.5406, 0.5638, 0.7937], ["La", 0.093, 0.8739, 0.5052], ["La", 0.6928, 0.6742, 0.7334], ["La", 0.5053, 0.8247, 0.7905], ["O", 0.6876, 0.3067, 0.7342], ["O", 0.073, 0.2234, 0.4711], ["O", 0.9058, 0.9388, 0.4912], ["O", 0.3084, 0.5288, 0.2518], ["O", 0.6733, 0.4129, 0.5263], ["O", 0.7331, 0.0416, 0.6443], ["La", 0.464, 0.2828, 0.3147], ["La", 0.7687, 0.2997, 0.2732], ["La", 0.5138, 0.3366, 0.6369], ["O", 0.0317, 0.9864, 0.7047], ["O", 0.3458, 0.6431, 0.7245], ["La", 0.221, 0.2191, 0.5467], ["La", 0.2064, 0.1839, 0.7212], ["O", 0.3829, 0.4205, 0.3342], ["La", 0.8057, 0.9163, 0.301], ["Zr", 0.0045, 0.3203, 0.778], ["La", 0.2416, 0.6859, 0.419], ["O", 0.1246, 0.465, 0.4398], ["O", 0.0351, 0.7221, 0.8516], ["Zr", 0.4798, 0.9187, 0.4906], ["La", 0.0021, 0.3318, 0.6304], ["La", 0.8723, 0.5041, 0.8482], ["O", 0.8322, 0.8588, 0.7887], ["O", 0.8785, 0.3479, 0.4575], ["O", 0.4004, 0.2127, 0.565], ["O", 0.0554, 0.5221, 0.8947], ["La", 0.8281, 0.6017, 0.3391], ["La", 0.3849, 0.1032, 0.4365], ["La", 0.0214, 0.8467, 0.6383], ["La", 0.706, 0.6503, 0.5871], ["O", 0.5879, 0.117, 0.4686], ["O", 0.3923, 0.6086, 0.4146], ["O", 0.5506, 0.9821, 0.5637], ["O", 0.3383, 0.869, 0.6779], ["O", 0.747, 0.5676, 0.4276], ["O", 0.5106, 0.3144, 0.4096], ["Zr", 0.3658, 0.0009, 0.7394], ["La", 0.2611, 0.3808, 0.4107], ["O", 0.3076, 0.7109, 0.3262], ["O", 0.1664, 0.3658, 0.7348], ["O", 0.6798, 0.9871, 0.8369], ["O", 0.9086, 0.7156, 0.5532], ["La", 0.5161, 0.8426, 0.644], ["O", 0.4248, 0.9141, 0.4082], ["Zr", 0.9756, 0.416, 0.3798], ["O", 0.3645, 0.6701, 0.8471], ["O", 0.8402, 0.2509, 0.3496], ["O", 0.3301, 0.2849, 0.8139], ["O", 0.1154, 0.6931, 0.4933], ["O", 0.8842, 0.2082, 0.5509], ["O", 0.0022, 0.345, 0.2413], ["La", 0.4194, 0.9349, 0.3116], ["O", 0.4574, 0.1461, 0.7965], ["La", 0.1434, 0.5806, 0.2694], ["O", 0.6174, 0.6224, 0.4949], ["La", 0.4243, 0.5954, 0.524], ["La", 0.4654, 0.644, 0.329], ["La", 0.869, 0.5028, 0.699], ["O", 0.8418, 0.006, 0.3878], ["Zr", 0.6946, 0.178, 0.6828], ["O", 0.7069, 0.5317, 0.6646], ["O", 0.9896, 0.8935, 0.3881], ["O", 0.6815, 0.4244, 0.294], ["O", 0.3471, 0.6629, 0.6022], ["O", 0.9981, 0.0626, 0.2726], ["O", 0.8158, 0.8092, 0.6537], ["La", 0.7707, 0.9776, 0.5494], ["O", 0.6243, 0.8218, 0.7191], ["La", 0.7469, 0.7848, 0.4343], ["La", 0.3525, 0.0117, 0.5982], ["La", 0.0113, 0.8277, 0.7831], ["La", 0.9005, 0.5494, 0.4883], ["O", 0.8121, 0.3339, 0.6334], ["O", 0.2765, 0.1847, 0.2656], ["La", 0.3261, 0.4849, 0.8024], ["La", 0.6851, 0.0689, 0.3908], ["La", 0.6938, 0.2299, 0.5456], ["O", 0.2008, 0.8279, 0.2651], ["O", 0.863, 0.3126, 0.8243], ["O", 0.571, 0.1688, 0.6276], ["O", 0.1603, 0.2567, 0.636], ["O", 0.3455, 0.1098, 0.6837], ["Zr", 0.0261, 0.3488, 0.502], ["La", 0.8685, 0.0048, 0.8544], ["Zr", 0.1969, 0.6775, 0.7159], ["O", 0.6185, 0.7833, 0.578], ["Zr", 0.021, 0.0578, 0.4234], ["O", 0.4095, 0.3761, 0.7041], ["O", 0.4742, 0.4969, 0.5996], ["O", 0.1379, 0.178, 0.3661], ["O", 0.5848, 0.1458, 0.3127], ["O", 0.1834, 0.0752, 0.4643], ["O", 0.0575, 0.5246, 0.7619], ["O", 0.8162, 0.5873, 0.7735], ["La", 0.8471, 0.9954, 0.7107], ["O", 0.6418, 0.9093, 0.4693], ["O", 0.1226, 0.5542, 0.6504], ["O", 0.8847, 0.2352, 0.7124], ["O", 0.9896, 0.5846, 0.3996], ["O", 0.658, 0.354, 0.8545], ["O", 0.6927, 0.718, 0.346], ["La", 0.3112, 0.4813, 0.6557], ["La", 0.2228, 0.7319, 0.8684], ["O", 0.0555, 0.9741, 0.8687], ["O", 0.6056, 0.9064, 0.3201], ["La", 0.6502, 0.1667, 0.8242], ["O", 0.3303, 0.9579, 0.5057], ["Zr", 0.5793, 0.4455, 0.4681], ["La", 0.293, 0.11, 0.8569], ["O", 0.9706, 0.1355, 0.7881], ["O", 0.17, 0.7911, 0.5925], ["O", 0.3798, 0.9649, 0.8787], ["La", 0.1544, 0.2774, 0.2803], ["O", 0.2894, 0.8173, 0.7797], ["O", 0.1235, 0.3679, 0.8466], ["O", 0.0072, 0.4818, 0.5523], ["O", 0.344, 0.7323, 0.5045], ["O", 0.9177, 0.7857, 0.2779], ["O", 0.5589, 0.0325, 0.7372], ["O", 0.0501, 0.7258, 0.7065], ["O", 0.128, 0.4373, 0.3377], ["O", 0.3915, 0.3964, 0.4844], ["Zr", 0.1817, 0.6483, 0.5667], ["La", 0.548, 0.3728, 0.7839], ["O", 0.1863, 0.4201, 0.5515], ["La", 0.1326, 0.9887, 0.3049], ["O", 0.9379, 0.4902, 0.3059], ["O", 0.1464, 0.0061, 0.5787], ["H", 0.189, 0.8413, 0.2281], ["H", 0.3491, 0.5389, 0.2178], ["H", 0.9937, 0.3204, 0.2044], ["H", 0.9193, 0.7681, 0.2404], ["H", 0.027, 0.4597, 0.9225], ["H", 0.4127, 0.9756, 0.9144], ["H", 0.0414, 0.9058, 0.8923], ["H", 0.1042, 0.4224, 0.8684]]}, "structure_after_r2scan": {"lattice_angstrom": [[12.271, 0.0, 0.0], [-6.135, 10.627, 0.0], [0.0, 0.0, 25.007]], "sites_fractional": [["Mo", 0.1835, 0.6616, 0.0642], ["Te", 0.8524, 0.3316, 0.9926], ["Te", 0.8518, 0.3329, 0.1299], ["Mo", 0.3574, 0.0051, 0.0664], ["Te", 0.0241, 0.6708, 0.9913], ["Te", 0.0199, 0.6649, 0.1368], ["Mo", 0.1868, 0.1648, 0.0648], ["Te", 0.8564, 0.8337, 0.9937], ["Te", 0.8546, 0.8346, 0.1343], ["Mo", 0.361, 0.5066, 0.0652], ["Te", 0.0251, 0.1671, 0.99], ["Te", 0.0237, 0.1682, 0.1363], ["Mo", 0.531, 0.8325, 0.0647], ["Te", 0.1952, 0.5021, 0.9919], ["Te", 0.1879, 0.4987, 0.1346], ["Mo", 0.5283, 0.3339, 0.0642], ["Te", 0.1916, 0.0003, 0.9941], ["Te", 0.1888, 0.0018, 0.1385], ["Mo", 0.6852, 0.6622, 0.0636], ["Te", 0.3577, 0.335, 0.9941], ["Te", 0.3585, 0.3349, 0.1357], ["Mo", 0.8579, 0.0066, 0.0637], ["Te", 0.5238, 0.6668, 0.9904], ["Te", 0.5273, 0.668, 0.138], ["Mo", 0.6804, 0.1594, 0.0628], ["Te", 0.3576, 0.8325, 0.9971], ["Te", 0.3582, 0.8315, 0.135], ["Mo", 0.8549, 0.5062, 0.0621], ["Te", 0.519, 0.1657, 0.991], ["Te", 0.5241, 0.1682, 0.1382], ["Mo", 0.0265, 0.8345, 0.0651], ["Te", 0.6877, 0.5, 0.9894], ["Te", 0.6909, 0.5014, 0.1367], ["Mo", 0.0263, 0.3326, 0.062], ["Te", 0.6896, 0.999, 0.9906], ["Te", 0.6915, 0.0022, 0.1369], ["O", 0.2128, 0.0068, 0.7825], ["O", 0.3256, 0.0591, 0.3476], ["O", 0.5418, 0.5683, 0.7996], ["La", 0.0894, 0.8741, 0.5039], ["La", 0.6857, 0.667, 0.7346], ["La", 0.4995, 0.8195, 0.7883], ["O", 0.6945, 0.3042, 0.7424], ["O", 0.0745, 0.2258, 0.4744], ["O", 0.9046, 0.9358, 0.4887], ["O", 0.3194, 0.552, 0.2465], ["O", 0.6718, 0.416, 0.5263], ["O", 0.733, 0.0441, 0.644], ["La", 0.463, 0.2873, 0.315], ["La", 0.7701, 0.309, 0.2731], ["La", 0.5038, 0.3367, 0.6432], ["O", 0.033, 0.9795, 0.7037], ["O", 0.3393, 0.6524, 0.7212], ["La", 0.222, 0.2195, 0.5478], ["La", 0.1955, 0.1813, 0.7247], ["O", 0.3759, 0.4239, 0.3316], ["La", 0.8122, 0.9251, 0.3074], ["Zr", 0.9941, 0.3072, 0.7818], ["La", 0.2417, 0.6863, 0.421], ["O", 0.1226, 0.4649, 0.4402], ["O", 0.0254, 0.7202, 0.8553], ["Zr", 0.4772, 0.9212, 0.4918], ["La", 0.9932, 0.3205, 0.6331], ["La", 0.8748, 0.4958, 0.8451], ["O", 0.8304, 0.8598, 0.7878], ["O", 0.8774, 0.3465, 0.4543], ["O", 0.4029, 0.2159, 0.5665], ["O", 0.0476, 0.5205, 0.9035], ["La", 0.8256, 0.6088, 0.3388], ["La", 0.383, 0.1042, 0.437], ["La", 0.0187, 0.8406, 0.6382], ["La", 0.7046, 0.6458, 0.5879], ["O", 0.5848, 0.1209, 0.4715], ["O", 0.3939, 0.6107, 0.4155], ["O", 0.5465, 0.9868, 0.5649], ["O", 0.3574, 0.8906, 0.6755], ["O", 0.7408, 0.5671, 0.4271], ["O", 0.4982, 0.3168, 0.4099], ["Zr", 0.3668, 0.0105, 0.7424], ["La", 0.2629, 0.3828, 0.4123], ["O", 0.3084, 0.7175, 0.3277], ["O", 0.1576, 0.367, 0.7358], ["O", 0.6656, 0.969, 0.8406], ["O", 0.9073, 0.7149, 0.5528], ["La", 0.5247, 0.8465, 0.6425], ["O", 0.423, 0.92, 0.4096], ["Zr", 0.9767, 0.4233, 0.3794], ["O", 0.3498, 0.6618, 0.8452], ["O", 0.8443, 0.2594, 0.3468], ["O", 0.3367, 0.2904, 0.8226], ["O", 0.1134, 0.6922, 0.4981], ["O", 0.879, 0.2058, 0.5504], ["O", 0.0073, 0.3569, 0.2383], ["La", 0.4228, 0.9417, 0.3141], ["O", 0.4547, 0.151, 0.7989], ["La", 0.1466, 0.59, 0.2705], ["O", 0.6139, 0.6212, 0.4963], ["La", 0.4225, 0.5976, 0.5274], ["La", 0.4642, 0.6475, 0.3296], ["La", 0.8722, 0.5014, 0.7017], ["O", 0.8424, 0.0218, 0.3917], ["Zr", 0.6921, 0.1759, 0.6882], ["O", 0.7004, 0.5257, 0.6662], ["O", 0.9796, 0.9044, 0.3791], ["O", 0.6803, 0.4317, 0.2922], ["O", 0.3393, 0.6682, 0.6076], ["O", 0.9989, 0.0705, 0.2689], ["O", 0.8133, 0.8052, 0.653], ["La", 0.7716, 0.9798, 0.5483], ["O", 0.6235, 0.8192, 0.7188], ["La", 0.7343, 0.7845, 0.4358], ["La", 0.3539, 0.0153, 0.5984], ["La", 0.0055, 0.827, 0.784], ["La", 0.8955, 0.5492, 0.4888], ["O", 0.8083, 0.328, 0.6384], ["O", 0.2768, 0.1926, 0.2625], ["La", 0.3262, 0.48, 0.8006], ["La", 0.6894, 0.0847, 0.3935], ["La", 0.6883, 0.2312, 0.5516], ["O", 0.2094, 0.8379, 0.2618], ["O", 0.8588, 0.2495, 0.8408], ["O", 0.5671, 0.1703, 0.6341], ["O", 0.158, 0.2533, 0.6357], ["O", 0.3403, 0.1132, 0.687], ["Zr", 0.0194, 0.3493, 0.5021], ["La", 0.869, 0.0171, 0.8516], ["Zr", 0.2177, 0.7136, 0.6944], ["O", 0.6169, 0.7825, 0.5765], ["Zr", 0.0183, 0.0624, 0.4238], ["O", 0.4055, 0.3855, 0.712], ["O", 0.468, 0.4972, 0.6034], ["O", 0.1336, 0.1832, 0.3654], ["O", 0.5866, 0.1564, 0.3129], ["O", 0.1794, 0.0739, 0.4623], ["O", 0.9875, 0.4735, 0.7756], ["O", 0.8108, 0.5874, 0.7756], ["La", 0.8464, 0.988, 0.7092], ["O", 0.6388, 0.9122, 0.4706], ["O", 0.1068, 0.5404, 0.6543], ["O", 0.8761, 0.2189, 0.7168], ["O", 0.9912, 0.5911, 0.4005], ["O", 0.662, 0.3479, 0.8608], ["O", 0.6881, 0.7189, 0.3461], ["La", 0.3025, 0.4824, 0.6584], ["La", 0.2166, 0.7313, 0.8604], ["O", 0.0461, 0.9715, 0.8738], ["O", 0.6108, 0.9173, 0.3225], ["La", 0.6427, 0.1525, 0.8295], ["O", 0.3236, 0.9546, 0.5064], ["Zr", 0.5761, 0.4466, 0.469], ["La", 0.2883, 0.1096, 0.8592], ["O", 0.9906, 0.13, 0.7842], ["O", 0.1717, 0.7723, 0.6065], ["O", 0.3877, 0.9623, 0.8741], ["La", 0.1537, 0.2847, 0.2816], ["O", 0.28, 0.8183, 0.7724], ["O", 0.1292, 0.3647, 0.8486], ["O", 0.9888, 0.4725, 0.5525], ["O", 0.3435, 0.7342, 0.5064], ["O", 0.9184, 0.7898, 0.2754], ["O", 0.5563, 0.0319, 0.7427], ["O", 0.0542, 0.7251, 0.7088], ["O", 0.1311, 0.4481, 0.3374], ["O", 0.3872, 0.3971, 0.4876], ["Zr", 0.1717, 0.6325, 0.5666], ["La", 0.553, 0.3754, 0.7912], ["O", 0.1813, 0.4392, 0.5539], ["La", 0.1324, 0.9947, 0.3032], ["O", 0.9393, 0.4993, 0.3052], ["O", 0.1462, 0.0002, 0.5781], ["H", 0.1987, 0.8533, 0.2249], ["H", 0.3616, 0.5251, 0.222], ["H", 0.9991, 0.3222, 0.203], ["H", 0.9143, 0.7699, 0.2379], ["H", 0.0207, 0.4321, 0.9066], ["H", 0.4258, 0.9571, 0.907], ["H", 0.0278, 0.8913, 0.8889], ["H", 0.1291, 0.4353, 0.8659]]}, "definitions": "The barrier for holes is the channel's valence edge less the insulator's, and that for electrons is the insulator's conduction edge less the channel's. By our own rule, the glass's valence edge passes over one filled level for every 20 anions, which in oxides usually puts it 0.2 to 0.7 eV under the highest, and with nitrogen can put it further. Its conduction edge passes over up to as many empty levels that are spread over fewer than ten atoms.", "run_times": ["r²SCAN and HSE06 on the channel in our DFT code, 2 runs (3 to 12 atoms): 17 to 235 s each on 16 vCPUs (AMD EPYC, Intel Xeon).", "melt, quench and vibrations of the glass with PET-MAD, 6 runs (91 atoms): 1,679 to 1,784 s each on 4 vCPUs (AMD EPYC).", "r²SCAN relaxation of the glass in our DFT code, 6 runs (91 atoms): 136 to 759 s each on 16 vCPUs (AMD EPYC, Intel Xeon).", "levels of the glass in our DFT code, once with HSE06 and twice with dielectric-dependent PBE0, 6 runs (91 atoms): 269 to 463 s each on 16 vCPUs (AMD EPYC, Intel Xeon).", "melt and quench of the film with PET-MAD, 16 runs (142 atoms): 1,518 to 3,290 s each on 4 vCPUs (AMD EPYC).", "relaxation of the sheet on the film with PET-MAD and D3, 16 runs (178 atoms): 499 to 739 s each on 4 vCPUs (AMD EPYC).", "r²SCAN+rVV10 relaxation of the stack in our DFT code, 16 runs (178 atoms): 115 to 653 s each on 16 vCPUs (AMD EPYC, Intel Xeon)."]}